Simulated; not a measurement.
{"formula": "Ni5CrO4(BO3)2", "space_group": "Pmc2_1", "property": "orbital make-up of the electronic states", "method": {"name": "r²SCAN+U (U = 2.4 eV on Ni and 1 eV on Cr), with Löwdin's projections of the states", "program": "our DFT code", "known_error": "In our tests on eleven compounds of Cr to Ni, VASP's U, which acts on other orbitals than our DFT code's, gave the d states 1 to 9 points more of the valence edge, in one made the lowest empty state another band's, and moved the d states' centre up by up to 0.4 eV and the anion's p down by up to 0.6 in the five where those were compared, while another choice of orbitals often changes a share by 10 to 60% of itself."}, "notes": ["Our DFT code projects the states on free atoms' orbitals, made orthogonal by Löwdin's method, and our own script averages over energy, so counts and shares are approximate.", "A shell's centre is the mean energy of the middle 80% of its filled states, over all its element's atoms, and its marks are the means around their 10% and 90% points. Its count includes its share of the bonds, so a formally empty shell has one too.", "What a shell has below the lowest energy that is counted, as in the 2s bands of N, O and F, is left out, so its count can be short.", "Energies are from the Fermi level, and states are counted down to −12 eV. A shell may have gaps between its marks, so its centre is a mean and needn't be a level. Weight in a distant band can pull a mark far out, and the centre too.", "The U lowers the filled states of the shell that it acts on and raises the empty ones, so these figures depend on its size.", "Densities of states are of both spins, and are converged to about 5%, except beside narrow peaks and in dips. Those at the Fermi level are averaged over about 0.1 eV, so beside a steep edge they take in its tail.", "The rest of the states lies in shells that aren't named, such as most elements' outer s, or in no orbital, as between the atoms. Most metals' empty p shells aren't projected on, so their neighbours' counts and shares take in part of that weight.", "The remaining notes are on the crystal's structure and ground state.", "r²SCAN+U can choose the wrong magnetic order, or give one to a crystal that really has none."], "caution": "The crystal's structure or ground state is in some doubt; see the notes after the results.", "structure": {"cell": {"a": 2.969, "b": 9.145, "c": 12.184}, "sites": [["Ni", "2a", 0, 0.2468, 0], ["Ni", "2a", 0, 0.2471, 0.4392], ["Ni", "2a", 0, 0.2476, 0.7182], ["Ni", "2b", 0.5, 0.0101, 0.833], ["Ni", "2b", 0.5, 0.2461, 0.2189], ["Cr", "2b", 0.5, 0.4922, 0.6055], ["B", "2b", 0.5, 0.0258, 0.5796], ["B", "2b", 0.5, 0.4795, 0.8575], ["O", "2a", 0, 0.1284, 0.2982], ["O", "2a", 0, 0.1399, 0.8617], ["O", "2a", 0, 0.3618, 0.5759], ["O", "2a", 0, 0.3641, 0.1418], ["O", "2b", 0.5, 0.1, 0.4821], ["O", "2b", 0.5, 0.1017, 0.6769], ["O", "2b", 0.5, 0.1255, 0.0784], ["O", "2b", 0.5, 0.3708, 0.3588], ["O", "2b", 0.5, 0.4038, 0.9563], ["O", "2b", 0.5, 0.4031, 0.7595]], "relaxed_in": "r²SCAN+U (U = 2.4 eV on Ni and 1 eV on Cr)", "starting_structure": "a guess, made by putting other elements into another crystal's structure, and relaxing or resizing it with learned potentials"}, "values": {"filled_shells": {"Ni 3d": {"electrons_per_atom": 8.2, "centre_eV": -3.22, "lower_mark_eV": -6.0, "upper_mark_eV": -1.5}, "Cr 3d": {"electrons_per_atom": 4.1, "centre_eV": -2.33, "lower_mark_eV": -5.8, "upper_mark_eV": -0.4}, "B 2p": {"electrons_per_atom": 1.0, "centre_eV": -5.96, "lower_mark_eV": -7.4, "upper_mark_eV": -2.9}, "O 2p": {"electrons_per_atom": 5.1, "centre_eV": -4.12, "lower_mark_eV": -7.3, "upper_mark_eV": -1.3}}, "states_at_the_fermi_level_per_eV_per_atom": 0.034, "mean_states_per_eV_per_atom_in_ranges_from_the_fermi_level": {"−1.5 to 0 eV": 0.44, "−0.3 to 0 eV": 0.095, "0 to 0.3 eV": 0.097, "0 to 1.5 eV": 0.037}, "shares_at_the_fermi_level_percent": {"O 2p": 60, "Ni 3d": 31, "Cr 3d": 4, "the rest": 4}, "states_at_the_fermi_level_per_eV_per_atom_of_its_element": {"Ni 3d": 0.038, "Cr 3d": 0.027, "B 2p": 0.001, "O 2p": 0.036}}, "ground_state": {"method": "r²SCAN+U", "program": "our DFT code", "energy_above_hull_meV_per_atom": 0, "magnetic_order": "ferrimagnetic", "kind_of_order_is_decided_in_this_method": false}, "notes_on_the_results": {"notes": ["Within 1.5 eV of the Fermi level the density of states, per eV and atom and averaged over about 0.1 eV, is highest (0.93) at the lower end of that range. Within 1.5 eV of the Fermi level it is lowest (0.000) at the upper end of that range.", "The remaining notes are on the crystal's structure and ground state.", "The magnetic order is undecided, since the lowest states are too close to rank with confidence.", "The gap depends on the order: in r²SCAN+U and on the same k-points, another state, with opposed spins and no net moment, has a gap of 0.32 eV.", "The electrons with a U may settle in several states, and this is the lowest that a search found in this cell.", "The crystal comes out as a metal with its U, which suits insulators: a U favours moments, and an order of charges or orbitals that would open a gap can be missed."]}, "run_times": {"this_property": ["Our DFT code, r²SCAN+U single point with density of states (36 atoms, 144 k-points, 924-point k-mesh for the density of states, spin-polarised): 12 min on 16 vCPUs (AMD EPYC)."]}}